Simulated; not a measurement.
{"formula": "ZrTi5", "space_group": "Cmmm", "property": "magnetic ground state among collinear orders", "method": {"name": "r²SCAN", "program": "dft", "known_error": "On metals with no moment on V to Ni or in an f shell in our tests, it told rightly whether a magnet has a net moment or is an antiferromagnet in 4 of 7, gave moments to 7 of 18 that have no magnetic order, and made weak magnets' moments several times too large. Its competing phases and elements may have used any of our builds. Put on one zero, their energies agreed within 0.13 meV per atom in nine of ten, but about one magnetic run in fifty ended in another state."}, "notes": ["The moments are spins alone, and a site's is that within a sphere whose radius is about 0.4 of its atom's shortest bond.", "A label such as Ti1 counts that element's sites, in the structure's order."], "caution": "Some of these results are doubtful; see the notes after them.", "structure": {"cell": {"a": 4.165, "b": 12.718, "c": 4.164}, "sites": [["Zr", "2a", 0, 0, 0], ["Ti", "2c", 0.5, 0, 0.5], ["Ti", "4i", 0, 0.327, 0], ["Ti", "4j", 0, 0.1722, 0.5]], "relaxed_in": "r²SCAN", "starting_structure": "a calculated one from the Alexandria database"}, "values": {"magnetic_order": "antiferromagnetic", "kind_of_order_is_decided_in_this_method": true, "net_moment_μB_per_formula_unit": 0.0, "site_moments_μB": {"Ti1": [0.63, -0.63], "Ti3": [0.21, -0.21]}, "list_of_orders": [{"order": "the ground state's order (spins opposed in half of the Ti3–Ti3 pairs at 2.87 Å and half of the Ti1–Ti3 pairs at 3.02 Å)", "energy_meV_per_magnetic_atom": -10.6}, {"order": "spins opposed in half of the Ti2–Ti2 pairs at 2.86 Å", "energy_meV_per_magnetic_atom": -4.5}, {"order": "spins opposed in none of the Ti3–Ti3 pairs at 2.87 Å and all of the Ti1–Ti3 pairs at 3.02 Å", "energy_meV_per_magnetic_atom": -3.8}, {"order": "no moments", "energy_meV_per_magnetic_atom": 0}]}, "ground_state": {"method": "r²SCAN", "program": "dft", "energy_above_hull_meV_per_atom": 101}, "notes_on_the_results": {"notes": ["By their coarse meshes of k-points, the list's energies can be several meV off.", "Another structure of this formula, one from OQMD in space group C2/c, lies 73 meV per atom below the crystal.", "Spins are opposed in all of the Ti1–Ti1 pairs at 4.16 Å and in none at 5.89 Å. The spins form alternating (111) layers, 2.9 Å apart. Only some starts reach its moments, and DFT often gives such a metal moments that the real one lacks, so this one's may not be real.", "This is the lowest state found from nine collinear starts. The list's distances and energies, per magnetic atom, are from rougher runs with fewer k-points, on the structure relaxed from parallel spins. With the two compared states relaxed and with the full k-points, this state lies 7.6 meV per magnetic atom below the state without moments. The list leaves out further states, from −1.3 up. The atoms that count as magnetic here are 1/5 of the Ti."]}}